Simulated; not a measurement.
{"formula": "Zr3Fe2Pd", "space_group": "P4/mmm", "property": "magnetic ordering temperature, exchange couplings and magnons", "method": {"name": "r²SCAN linear response, with a classical Monte Carlo", "program": "The DFT code and UppASD 6.0.2"}, "notes": ["The spins are turned slightly, with all the electrons free to relax, and the energy is mapped on E = −Σ J e·e over pairs of unit vectors, so a positive J favours parallel spins.", "The Curie–Weiss temperature is much rougher than an ordering temperature, and can have the wrong sign where couplings compete.", "A coupling's neighbours are the number of such pairs that an atom of its first site has, on average.", "An element's sites are numbered as they come in the structure.", "The remaining notes are on the crystal's structure and ground state.", "r²SCAN puts the magnetic metals Cr, Fe and Co too low in energy beside many of their compounds, so one that has been made can seem unstable, most of all where that element is among its competing phases.", "r²SCAN can give a metal moments that are too large, or that the real one lacks, and can choose the wrong order."], "caution": "Some of these results are doubtful; see the notes after them.", "structure": {"cell": {"a": 3.238, "c": 9.882}, "sites": [["Zr", "1a", 0, 0, 0], ["Zr", "2g", 0, 0, 0.3199], ["Fe", "2h", 0.5, 0.5, 0.1684], ["Pd", "1d", 0.5, 0.5, 0.5]], "relaxed_in": "r²SCAN", "starting_structure": "a calculated one from the Alexandria database"}, "values": {"neel_temperature_K": 636, "mean_field_temperature_K": 857, "curie_weiss_temperature_K": 804, "model_keeps_the_order": true, "magnon_bandwidth_meV": 393, "fastest_magnon_speed_km_per_s": 19, "slowest_magnon_speed_km_per_s": 12, "mean_spins_by_hirshfeld_partitioning_μB": {"Fe": 1.7}, "chief_couplings": [{"pair": "Fe–Fe", "distance_Å": 3.24, "neighbours": 4, "spins": "parallel", "J_meV": 31.1}, {"pair": "Fe–Fe", "distance_Å": 3.33, "neighbours": 1, "spins": "parallel", "J_meV": 42.3}, {"pair": "Fe–Fe", "distance_Å": 4.58, "neighbours": 4, "spins": "parallel", "J_meV": 2.0}, {"pair": "Fe–Fe", "distance_Å": 4.64, "neighbours": 4, "spins": "parallel", "J_meV": 2.7}, {"pair": "Fe–Fe", "distance_Å": 5.66, "neighbours": 4, "spins": "parallel", "J_meV": -3.3}, {"pair": "Fe–Fe", "distance_Å": 6.48, "neighbours": 4, "spins": "parallel", "J_meV": 9.1}, {"pair": "Fe–Fe", "distance_Å": 6.55, "neighbours": 1, "spins": "opposed", "J_meV": 6.5}]}, "ground_state": {"method": "r²SCAN", "program": "dft", "energy_above_hull_meV_per_atom": 86, "magnetic_order": "antiferromagnetic"}, "notes_on_the_results": {"notes": ["In this calculation it is a metal. The moments on Zr1 (0.77 μB) and Zr2 (0.52 μB) count as induced, and not as spins. Induced moments are by Hirshfeld's partitioning. The spins of Fe are given the atoms' own moments, by Hirshfeld's partitioning, since the DFT code's figure for the moment that turns with each is much smaller, or of the other sign. The magnons depend on that choice, and are rough.", "All of one atom's couplings add up to: Fe +222 meV. In such a sum each counts as positive where it favours this order. The model fades them out between 12 and 24 Å, and each sum is of the faded ones, though the chief couplings are given whole. In the model, parallel spins lie 6.9 meV per spin above this order, with the structure held.", "In the model this order is stable against every small turn, so no spiral, canting or other order lies lower.", "The magnons are from linear spin-wave theory without anisotropy. The higher magnons would be broadened by the electrons' spin flips.", "The response is on a k-mesh of 675 points, with a smearing of 0.1 eV.", "A metal's distant couplings converge slowly. In our test on 142 metals of up to 16 atoms, by the force theorem, a k-mesh 1.5 times as fine, with the couplings faded out by 36 Å, changed the mean-field temperature by a median 1%. It changed those stiffnesses and magnon speeds that we would give as values by a median 3%, and one in ten by over 14%, and it reversed the order's stability against small turns in 9 of the metals."]}, "run_times": {"this_property": ["r²SCAN single point (12 atoms, 72 k-points, spin-polarised, light settings): 13 s on 4 vCPUs (AMD EPYC).", "r²SCAN single point with exchange couplings (12 atoms, 675 k-points, spin-polarised): 5.8 min on 16 vCPUs (Intel Xeon).", "UppASD, classical Heisenberg Monte Carlo temperature scan with the model's ground state and spin waves (4 spins and 2,298 couplings per cell, supercells of some thousands of spins): 8.8 min on 4 vCPUs (AMD EPYC).", "Together these used 2.1 vCPU-hours."]}}